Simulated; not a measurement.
{"material": "amorphous SiO₂/largely crystalline HfO₂ with an oxide layer of 50% Al and 50% Ba", "family": "dipole layers between amorphous silica and largely crystalline hafnia", "design": {"dopant": "Ba", "codopant": "Al", "share": 50}, "added_cations_1e14_per_cm2": {"Al": 3.63, "Ba": 3.63}, "method": "Learned potentials made this structure. NEP89 quenched the two films, and PET-MAD relaxed them, and then, with every mass set to 25 u, melted the middle of the stack at 5000 K, held it at 3200 K for 4.5 ps, cooled it to 1400 K in 9 ps and then to 100 K, and relaxed it. r²SCAN at 500 eV (PAW, Γ point, dipole correction) then relaxed it for up to 12 steps, towards 0.12 eV/Å. Atoms tagged 0 stayed where the potentials put them, and those tagged 2 moved as one body. The undoped stacks' and crystalline oxides' values were calculated beforehand in the DFT code, with the same PAW files. A threshold shift is the vacuum step of a blank, which is the same stack with a layer of HfO₂, less this stack's.", "check_against_measurements": "This method missed its check: for six elements, differences between mean shifts were 0.32 V off, where 0.25 was allowed and predicting no change gives 0.44. That supports a large change's direction, and not its size. The other quantities are unchecked. Measured with Al alone, in other stacks: +40 mV for each 10¹⁴/cm² (Suarez-Segovia et al., IEEE Electron Device Letters), and +0.12 V for 0.56 nm of its oxide (Zheng et al., IEEE Transactions on Electron Devices, 2022). No measured shift was compared for Ba.", "limits": "There is no silicon channel, gate metal or fixed charge, and the layer was put at the interface by hand. The potentials have no explicit long-range electrostatics. PET-MAD's energies favour large dipoles more than r²SCAN's do, so it probably exaggerates differences between layers. The slab's free faces can set its gap. The melt's height is fixed by an assumed volume for each oxide, which the added thickness mostly repeats.", "note": "This is one small glass. Its step scatters from glass to glass by 0.6 to 1.2 V, depending on the layer, so only the mean of many is a prediction. A state's shares are as the DFT code divides it among the atoms, and another division would give other shares.", "zero_of_the_shifts": "The blank only adds HfO₂ to HfO₂, which should shift nothing, yet its vacuum step lies 0.26 ± 0.05 V from that of the stack with no layer, for an unknown cause. So the zero of these shifts is unsure by about that much, and those from the blank were mostly more negative than the measured ones.", "threshold_shift_of_all_cells_V": {"mean": -0.695, "standard_error": 0.081, "cells": 128, "mean_from_the_stack_with_no_layer": -0.43}, "r2SCAN": {"vacuum_step_hafnia_less_silica_eV": -2.252, "slab_gap_eV": 3.365, "highest_filled_state_shares": {"O": 0.91, "Si": 0.05, "Hf": 0.0, "Al": 0.0, "Ba": 0.03}, "lowest_empty_state_shares": {"O": 0.4, "Si": 0.0, "Hf": 0.6, "Al": 0.0, "Ba": 0.0}, "threshold_shift_V": 0.572, "largest_force_left_eV_per_angstrom": 0.113, "dopants": {"Al": {"effective_coordination_number": 4.19, "oxygen_bond_angstrom": 1.778, "share_of_its_oxygens_on_Si": 0.46, "share_of_its_oxygens_on_Hf": 0.38}, "Ba": {"effective_coordination_number": 5.87, "oxygen_bond_angstrom": 2.744, "share_of_its_oxygens_on_Si": 0.7, "share_of_its_oxygens_on_Hf": 0.3}}, "Si_O_Si_bridges": 40, "oxygens_on_one_Si": 16, "O_O_bonds": 0}, "structure_from_the_learned_potentials": {"cell_angstrom": [10.5, 10.5, 29.0], "elements": "O O Si O O Si O Si Si O O O Si O O O O O O O O O O Si O O O O O Si Si O Si Si O O O O Si O O O O Si Si O Si Si Si O O Si Si O Si O O O Si O O O Si O Si O O Si O O O Si O O Hf O O O Hf O Hf O O O O O O Hf O O Hf O O O O O Hf O Hf O Hf O Hf O Hf Hf O Hf Hf Hf O Hf O O Hf O O Hf O Hf O Hf O O O O O O O O Hf Hf O Hf O O O O Hf O Hf O O O O Al O Ba Al O O O O Ba O O O O Ba Ba Al Al", "tags": "101110010000011110111100011001100101111000100010100000101101001000011010121221211211122112111121122211222212222121212122112212211112111222211212111111111111111111", "positions_angstrom": [[2.574, 8.311, 18.497], [4.267, 9.809, 8.701], [3.209, 8.369, 11.438], [10.487, 4.737, 11.04], [4.425, 9.456, 11.571], [1.011, 0.326, 6.653], [6.202, 9.382, 6.78], [8.414, 1.296, 14.903], [4.406, 6.244, 7.122], [1.91, 1.123, 5.552], [3.037, 5.492, 7.513], [6.726, 3.792, 5.092], [10.164, 8.204, 6.541], [1.233, 6.448, 9.739], [8.414, 3.456, 11.508], [6.522, 9.963, 12.996], [0.227, 2.807, 12.708], [7.624, 4.59, 7.511], [2.306, 8.902, 10.186], [0.417, 9.687, 17.987], [4.688, 8.373, 14.01], [2.607, 0.955, 10.237], [8.337, 10.475, 7.771], [10.288, 6.881, 9.082], [7.386, 8.302, 8.819], [1.848, 3.933, 9.238], [9.279, 7.268, 10.262], [5.408, 3.419, 7.374], [9.9, 5.67, 8.076], [7.671, 0.146, 12.135], [8.113, 7.888, 17.539], [10.489, 1.35, 7.359], [3.357, 1.663, 6.079], [1.422, 4.977, 10.404], [8.288, 2.269, 6.439], [5.068, 4.736, 12.353], [2.551, 4.704, 11.555], [6.794, 4.535, 15.717], [7.9, 8.146, 10.395], [9.252, 4.658, 5.589], [2.946, 2.609, 7.36], [0.332, 9.541, 5.927], [8.436, 9.633, 11.106], [2.288, 4.052, 7.688], [7.985, 3.82, 6.12], [8.599, 2.178, 9.075], [7.713, 2.647, 10.349], [4.647, 9.438, 7.159], [2.767, 10.207, 9.267], [0.233, 6.815, 5.906], [1.908, 10.267, 7.878], [6.268, 4.406, 8.364], [8.918, 1.454, 7.677], [4.84, 5.424, 5.756], [4.942, 9.663, 13.109], [10.433, 8.205, 8.155], [3.833, 6.888, 11.33], [6.474, 3.582, 9.758], [7.622, 9.087, 7.434], [6.894, 7.478, 11.371], [4.16, 0.255, 6.306], [5.475, 5.844, 8.331], [9.735, 4.042, 12.303], [4.175, 7.852, 6.912], [10.364, 5.351, 6.544], [8.543, 8.26, 6.381], [1.026, 4.237, 6.687], [3.744, 5.578, 12.276], [8.689, 0.658, 13.34], [4.233, 2.712, 5.162], [7.057, 1.36, 11.167], [5.255, 3.833, 5.778], [2.338, 8.413, 12.794], [6.675, 0.768, 23.847], [5.63, 3.1, 15.877], [6.678, 4.268, 23.857], [1.424, 0.766, 23.848], [8.246, 6.637, 18.581], [2.72, 9.509, 23.479], [7.978, 4.202, 19.608], [6.857, 2.656, 19.797], [9.445, 2.516, 22.088], [2.637, 0.567, 19.549], [1.496, 8.179, 15.173], [2.969, 2.857, 18.822], [9.117, 7.768, 23.9], [6.723, 6.015, 21.896], [4.181, 1.099, 18.403], [4.004, 3.054, 14.47], [6.72, 9.518, 21.89], [4.163, 4.461, 18.544], [0.152, 0.637, 20.246], [3.03, 5.697, 19.487], [5.927, 7.843, 20.168], [6.724, 2.525, 21.894], [7.896, 1.021, 19.312], [0.944, 7.958, 16.955], [1.472, 6.012, 21.896], [2.722, 2.512, 23.481], [6.676, 7.769, 23.849], [6.617, 9.72, 19.73], [8.209, 9.208, 18.552], [7.972, 9.515, 23.474], [4.192, 9.511, 22.088], [0.058, 0.766, 22.374], [7.972, 2.514, 23.478], [9.401, 7.786, 16.57], [7.972, 6.015, 23.481], [2.721, 6.01, 23.483], [0.057, 7.765, 22.375], [3.865, 7.762, 23.906], [4.727, 7.791, 17.653], [3.87, 4.26, 23.908], [8.714, 0.316, 16.176], [5.306, 7.762, 22.378], [3.972, 4.445, 16.561], [4.194, 6.013, 22.095], [9.407, 0.513, 18.007], [1.424, 7.762, 23.851], [0.061, 4.266, 22.378], [3.947, 1.209, 16.463], [1.461, 9.46, 19.734], [9.117, 0.763, 23.899], [9.444, 9.516, 22.082], [5.489, 6.009, 18.31], [3.865, 0.757, 23.901], [1.474, 2.522, 21.894], [6.634, 7.941, 16.885], [0.438, 4.184, 20.207], [0.797, 6.115, 17.726], [6.867, 5.896, 19.767], [5.311, 4.265, 22.382], [4.193, 0.505, 13.603], [1.196, 2.332, 19.654], [5.146, 9.76, 18.32], [4.197, 2.515, 22.094], [1.47, 9.513, 21.892], [9.12, 4.263, 23.901], [5.306, 0.763, 22.376], [6.88, 1.78, 15.033], [1.151, 5.982, 19.663], [1.428, 4.265, 23.856], [0.371, 7.762, 20.27], [9.445, 6.015, 22.092], [1.374, 4.056, 15.178], [3.033, 4.489, 15.055], [9.519, 2.457, 15.104], [4.318, 2.358, 11.485], [3.051, 7.723, 14.437], [5.442, 4.236, 20.254], [3.237, 5.903, 13.866], [1.66, 1.275, 14.455], [5.469, 0.917, 20.23], [0.823, 0.044, 12.248], [5.633, 2.698, 18.06], [9.254, 4.975, 13.492], [10.482, 2.186, 18.101], [3.688, 7.361, 16.152], [9.409, 4.789, 16.316], [6.925, 6.263, 13.507], [0.629, 2.682, 14.416], [3.338, 1.396, 14.827]]}, "structure_after_r2SCAN": {"cell_angstrom": [10.5, 10.5, 29.0], "elements": "O O Si O O Si O Si Si O O O Si O O O O O O O O O O Si O O O O O Si Si O Si Si O O O O Si O O O O Si Si O Si Si Si O O Si Si O Si O O O Si O O O Si O Si O O Si O O O Si O O Hf O O O Hf O Hf O O O O O O Hf O O Hf O O O O O Hf O Hf O Hf O Hf O Hf Hf O Hf Hf Hf O Hf O O Hf O O Hf O Hf O Hf O O O O O O O O Hf Hf O Hf O O O O Hf O Hf O O O O Al O Ba Al O O O O Ba O O O O Ba Ba Al Al", "tags": "101110010000011110111100011001100101111000100010100000101101001000011010121221211211122112111121122211222212222121212122112212211112111222211212111111111111111111", "positions_angstrom": [[2.507, 8.291, 18.286], [4.267, 9.809, 8.701], [3.161, 8.101, 11.184], [10.318, 4.541, 10.866], [4.36, 9.178, 11.417], [1.011, 0.326, 6.653], [6.202, 9.382, 6.78], [8.196, 1.229, 14.728], [4.406, 6.244, 7.122], [1.91, 1.123, 5.552], [3.037, 5.492, 7.513], [6.726, 3.792, 5.092], [10.164, 8.204, 6.541], [1.176, 6.361, 9.792], [8.248, 3.324, 11.558], [6.302, 9.928, 12.885], [0.107, 2.697, 12.607], [7.624, 4.59, 7.511], [2.324, 8.64, 9.912], [0.307, 9.611, 17.643], [4.448, 8.328, 13.961], [2.46, 0.704, 10.333], [8.337, 10.475, 7.771], [10.288, 6.881, 9.082], [7.386, 8.302, 8.819], [1.857, 3.868, 9.227], [9.275, 7.253, 10.264], [5.408, 3.419, 7.374], [9.9, 5.67, 8.076], [7.491, 0.06, 12.033], [7.956, 7.852, 17.161], [10.489, 1.35, 7.359], [3.357, 1.663, 6.079], [1.298, 4.855, 10.381], [8.288, 2.269, 6.439], [4.949, 4.566, 12.31], [2.368, 4.556, 11.579], [6.608, 4.439, 15.501], [7.857, 8.066, 10.371], [9.252, 4.658, 5.589], [2.946, 2.609, 7.36], [0.332, 9.541, 5.927], [8.326, 9.537, 11.09], [2.288, 4.052, 7.688], [7.985, 3.82, 6.12], [8.599, 2.178, 9.075], [7.629, 2.573, 10.313], [4.647, 9.438, 7.159], [2.732, 10.08, 9.248], [0.233, 6.815, 5.906], [1.908, 10.267, 7.878], [6.268, 4.406, 8.364], [8.918, 1.454, 7.677], [4.84, 5.424, 5.756], [4.736, 9.54, 12.956], [10.433, 8.205, 8.155], [3.804, 6.626, 11.127], [6.432, 3.554, 9.736], [7.622, 9.087, 7.434], [6.826, 7.35, 11.282], [4.16, 0.255, 6.306], [5.475, 5.844, 8.331], [9.628, 3.934, 12.213], [4.175, 7.852, 6.912], [10.364, 5.351, 6.544], [8.543, 8.26, 6.381], [1.026, 4.237, 6.687], [3.631, 5.412, 12.181], [8.512, 0.577, 13.212], [4.233, 2.712, 5.162], [6.922, 1.251, 11.018], [5.255, 3.833, 5.778], [2.215, 8.119, 12.482], [6.479, 0.737, 23.493], [5.416, 3.027, 15.601], [6.482, 4.236, 23.503], [1.228, 0.735, 23.494], [8.024, 6.58, 18.194], [2.523, 9.477, 23.125], [7.76, 4.173, 19.224], [6.676, 2.618, 19.445], [9.249, 2.485, 21.734], [2.438, 0.549, 19.267], [1.207, 8.317, 14.729], [2.772, 2.806, 18.47], [8.921, 7.737, 23.546], [6.527, 5.983, 21.542], [3.989, 1.051, 18.119], [3.735, 2.919, 14.223], [6.524, 9.487, 21.536], [3.944, 4.424, 18.246], [-0.059, 0.592, 19.883], [2.778, 5.596, 19.201], [5.75, 7.81, 19.826], [6.528, 2.493, 21.54], [7.712, 0.968, 19.01], [0.911, 7.936, 16.575], [1.276, 5.981, 21.542], [2.526, 2.481, 23.127], [6.48, 7.738, 23.495], [6.443, 9.681, 19.376], [8.036, 9.134, 18.234], [7.775, 9.483, 23.12], [3.996, 9.479, 21.734], [-0.138, 0.735, 22.02], [7.776, 2.483, 23.124], [9.27, 7.753, 16.238], [7.776, 5.984, 23.127], [2.525, 5.979, 23.129], [-0.139, 7.734, 22.021], [3.669, 7.731, 23.552], [4.521, 7.795, 17.272], [3.674, 4.229, 23.554], [8.503, 0.236, 15.979], [5.11, 7.731, 22.024], [3.8, 4.399, 16.271], [3.998, 5.981, 21.741], [9.272, 0.432, 17.77], [1.228, 7.731, 23.497], [-0.135, 4.234, 22.024], [3.773, 1.076, 16.192], [1.305, 9.404, 19.403], [8.92, 0.731, 23.545], [9.247, 9.485, 21.728], [5.214, 6.032, 17.98], [3.668, 0.726, 23.547], [1.278, 2.491, 21.54], [6.453, 7.899, 16.522], [0.21, 4.14, 19.853], [0.656, 6.116, 17.386], [6.643, 5.882, 19.393], [5.115, 4.233, 22.028], [3.868, 0.358, 13.323], [1.008, 2.3, 19.306], [4.982, 9.713, 17.979], [4.001, 2.484, 21.74], [1.274, 9.482, 21.538], [8.924, 4.232, 23.547], [5.11, 0.731, 22.022], [6.65, 1.678, 14.808], [0.91, 5.941, 19.32], [1.231, 4.234, 23.502], [0.164, 7.736, 19.929], [9.248, 5.984, 21.738], [1.162, 3.934, 15.053], [2.801, 4.364, 14.827], [9.272, 2.406, 14.938], [4.178, 2.251, 11.296], [2.782, 7.638, 14.174], [5.252, 4.21, 19.903], [3.084, 5.813, 13.732], [1.401, 1.118, 14.411], [5.28, 0.876, 19.89], [0.658, -0.284, 12.292], [5.429, 2.638, 17.746], [9.216, 4.946, 13.365], [10.311, 2.133, 17.757], [3.131, 7.344, 15.992], [9.229, 4.744, 16.121], [6.846, 6.112, 13.368], [0.417, 2.548, 14.316], [3.1, 1.266, 14.594]]}, "run_times": ["melt and quench of 2 cells with the learned potential PET-MAD, 64 runs (162 atoms): 2,515 to 5,271 s each on 4 vCPUs (AMD EPYC, Intel Xeon).", "r²SCAN relaxation, 128 runs (162 atoms): 84 to 915 s each on 16 vCPUs (AMD EPYC, Intel Xeon).", "HSE06 single point, 4 runs (162 atoms): 379 to 1,149 s each on 16 vCPUs (AMD EPYC, Intel Xeon)."]}